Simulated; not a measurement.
{"formula": "ZrCo2B2", "space_group": "I4/mmm", "property": "optical response and colour of a metal", "method": {"name": "r²SCAN", "program": "dft", "known_error": "In our tests on 21 metals, its reflectance near 633 nm missed the measured one by 4 percentage points in the median, but by 19 to 28 in copper, TiN and AuAl₂, and in an earlier test by 38 in VN."}, "notes": ["The spectrum is that of independent particles, without local fields or spin–orbit coupling. The free electrons' damping isn't calculated, but taken as 0.1 eV. The transitions between bands are smeared by 0.1 eV, and their lifetimes, which would smooth peaks and dips, are left out.", "A reflectance is a flat surface's at normal incidence, and the colour is that of its mirror reflection in daylight. They and ε are means over polarisations. The film is free-standing and has that mean ε, and the sunlight is AM1.5G. The sphere is far smaller than the wavelength, and a value for a range is a mean over photon energy. The dip is the lowest clear local minimum from 390 to 750 nm, and its place is only rough.", "The lowest plasmon is taken as the first energy at which ε₁ rises through zero with an ε₂ under 2, or under 5 if that zero is sharp. The strongest peak of energy loss can lie far higher. Over 8 eV ε₁ often grazes zero, so the plasmon can be many eV wide, and another zero could have counted. Its energy hasn't been tested against measurement.", "The remaining notes are on the crystal's structure and ground state.", "r²SCAN puts the magnetic metals Cr, Fe and Co too low in energy beside many of their compounds, so one that has been made can seem unstable, most of all where that element is among its competing phases."], "structure": {"cell": {"a": 3.461, "c": 8.522}, "sites": [["Zr", "2a", 0, 0, 0], ["Co", "4d", 0, 0.5, 0.25], ["B", "4e", 0, 0, 0.3801]], "relaxed_in": "r²SCAN", "starting_structure": "a calculated one, made by putting other elements into a structure from the Materials Project or the Crystallography Open Database and relaxing it with the learned potential PET-OMat"}, "values": {"unscreened_plasma_energy_of_free_electrons_eV": 5.81, "least_unscreened_plasma_energy_over_polarisations_eV": 4.69, "polarisation_of_plasmon_and_onset": "along c", "lowest_plasmon_eV": 19.69, "interband_onset_eV": null, "reflectance_percent": {"450 nm": 46, "550 nm": 56, "633 nm": 61, "650 nm": 61}, "permittivity_at_633_nm": {"ε1": -1.4, "ε2": 25}, "dip_in_reflectance": {"wavelength_nm": 400, "reflectance_percent": 37}, "interband_ε2": {"0.5 eV": 15, "0.75 eV": 14, "1 eV": 17, "1.25 eV": 20, "1.5 eV": 21, "2 eV": 24, "3 eV": 8.7, "5 eV": 9.5}, "plasmonic_quality_−ε1/ε2_at_633_nm": 0.06, "colour_CIELAB": {"L*": 80, "a*": 0, "b*": 10, "C*": 10}, "sunlight_absorbed_by_an_opaque_piece_percent": 41, "daylight_through_a_10_nm_film_percent": 23, "width_of_hyperbolic_range_eV": 0.0, "absorption_of_a_small_sphere_in_water_um2_per_um3": {"400 to 700 nm": 19, "700 to 1350 nm": 4.3}, "mean_interband_ε2_from_800_to_2500_nm": 17}, "ground_state": {"method": "r²SCAN", "program": "dft", "energy_above_hull_meV_per_atom": 25, "magnetic_order": "none"}, "notes_on_the_results": {"notes": ["The free electrons' plasma energy is 5.81 eV (4.7 across c and 7.6 along c). The plasmon is given for light polarised along c, where the crystal conducts best. That polarisation's ε₁ first rises through zero at 2.35 eV, but with an ε₂ of 7.3 that is too damped to count as a plasmon. The lowest zero that is sharp, or has little loss, is the plasmon at 19.69 eV.", "Up to 8 eV, the mean ε₂ of the transitions between bands has local peaks of 25 at 1.8 eV and 12 at 3.4 eV. For light polarised along c, the ε₂ of the transitions between bands is already over 1 at 0.3 eV, the lowest energy that is looked at, so no onset is given. A clear window, in which it stays under 1 just above the plasmon, is looked for only where the plasmon lies under 5 eV.", "At 633 nm, by axis, ε is 1.1 + 33i across c and −6.5 + 8.2i along c.", "Between 0.5 and 5 eV, a small sphere of it in water absorbs with its most prominent peak at 2.99 eV, where its cross-section for each volume is 29 μm² per μm³ and ε is −1.2 + 8.7i for the polarisation that absorbs most. By 5 eV that cross-section has risen further, to 49. The sphere's plasmon needs ε₁ near −3.5 and a small ε₂.", "From 0.84 eV to 1.98 eV, ε₁ is negative for one polarisation and positive for another, and that is the widest of several such stretches. But to count as hyperbolic it has to be larger in size than ε₂ in both, and no such range is 0.05 eV wide. Within that stretch it comes nearest at 1.52 eV, where ε is 15 + 27i across c and −18 + 13i along c."]}, "run_times": {"this_property": ["r²SCAN single point with independent-particle optics (5 atoms, 1,125 k-points, 60 bands, k·p interpolation between the k-points): 35 s on 4 vCPUs (AMD EPYC)."]}}